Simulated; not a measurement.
{"formula": "FeSbSe", "space_group": "P2_1/c", "property": "point defect", "of": {"defect": "Cl on Se's site"}, "method": {"name": "DD-RSH-CAM supercell at one k-point, with the atoms held where r²SCAN left them after a search in PBEsol, and corrected for its size", "program": "VASP 6.6.1, with our DFT code for the band gap and the permittivities, and pydefect 0.10.1 for the correction", "known_error": "Seventeen donors' levels were 0.19 eV from measured ones on average, but the six deeper than 0.1 eV were 0.4 off and the worst 1.7."}, "notes": ["Charges from +1 to −1 were calculated, in a supercell of 72 atoms whose images lie 11.5 Å apart. There, at one mean-value k-point, away from Γ, VASP relaxed nine defect structures with PBEsol, and then, with r²SCAN, the best at each charge that the defect held. A relaxation stops, often at its first step in the second functional, once it is predicted to gain under 4 meV more in the first or 8 meV in the second, and that gain is counted. One that runs out of steps may have up to 50 meV left. The size correction (after Kumagai and Oba) uses a static permittivity of 34 to 36 by axis.", "VASP then ran DD-RSH-CAM on three of the defect's structures and on the perfect cell, with the atoms held. Those are the states that were stable in r²SCAN or might become so, and the hybrid hasn't tested any other charge. The valence-band top is the perfect cell's highest level, moved by r²SCAN's step from its k-point to the true top, and the gap of 0.4 eV is DD-RSH-CAM's by our DFT code. These values leave out spin–orbit coupling, which hardly changes the ground state's gap. DD-RSH-CAM's share of exact exchange falls from 100% at short range to 4% at long range, which is the inverse of the crystal's electronic permittivity, and is half way between at 0.3 Å. Where a band edge is made of d levels whose shell isn't full, DD-RSH-CAM's gap can be far too wide: by 1 to 3 eV in the monoxides from MnO to NiO (Liu et al., 2020, J. Phys.: Condens. Matter 32, 015502). In our tests it is 0.7 eV too wide in TiO₂, whose shell is empty, and in LiCoO₂, whose cobalt has no moment, it is 6.5 eV where HSE06 gives 4.2."], "caution": "Some of these results are doubtful; see the notes after them.", "structure": {"cell": {"a": 6.205, "b": 6.099, "c": 6.211, "beta": 113.35}, "sites": [["Fe", "4e", 0.2096, 0.0089, 0.202], ["Sb", "4e", 0.3569, 0.638, 0.1248], ["Se", "4e", 0.1461, 0.1376, 0.8278]], "relaxed_in": "r²SCAN", "starting_structure": "a calculated one from the Materials Project"}, "values": {"stable_charges": null, "transition_levels": null}, "ground_state": {"method": "r²SCAN", "program": "our DFT code", "energy_above_hull_meV_per_atom": 137, "magnetic_order": "none"}, "notes_on_the_results": {"notes": ["Its levels in DD-RSH-CAM aren't settled, since not every run finished soundly.", "Counting from the valence-band top, the study from r²SCAN's energies, in HSE06's gap of 1.2 eV, has (+1/0) at 0.59 eV. That puts (+1/0) 0.58 eV below HSE06's conduction-band bottom.", "These further numbers aren't settled. By DD-RSH-CAM's own states, at +1 and −1, (+1/−1) lies 0.14 eV above the valence-band top.", "The remaining notes are on the crystal's structure and ground state.", "Without spin–orbit coupling, a narrow gap in r²SCAN of a compound of Sb, Te, Hg or Tl can be too wide as well as too narrow."]}, "run_times": {"this_property": ["Our DFT code, r²SCAN DFPT permittivity and Born charges with their ground state (12 atoms, 180 k-points, further k-points of its own for the field's response): 64 s on 16 vCPUs (AMD EPYC).", "Our DFT code, RPA@r²SCAN dielectric matrix at one q-point with its ground state (12 atoms, 4 k-points, 900 empty bands, 150 eV screening cutoff): 27 s on 16 vCPUs (AMD EPYC).", "Our DFT code, DD-RSH-CAM single point, 2 runs (12 atoms, 72 k-points): 3.5 to 3.9 min each on 16 vCPUs (AMD EPYC).", "Our DFT code, DD-RSH-CAM's screened stand-in single point with band energies (12 atoms, 72 k-points, bands at 8 k-points): 5.2 min on 16 vCPUs (AMD EPYC).", "Our DFT code, r²SCAN single point (12 atoms, 48 k-points): 12 s on 4 vCPUs (AMD EPYC).", "Our DFT code, HSE06 single point with band energies (12 atoms, 72 k-points, bands at 8 k-points): 4.6 min on 16 vCPUs (AMD EPYC).", "Our DFT code, HSE06 single point (12 atoms, 72 k-points): 1.9 min on 16 vCPUs (AMD EPYC).", "Our DFT code, r²SCAN single point with band energies (12 atoms, 96 k-points, bands at 4 k-points): 15 s on 4 vCPUs (AMD EPYC).", "Our DFT code, r²SCAN DFPT Γ-point phonons, permittivity and Born charges with their ground state (12 atoms, 180 k-points, further k-points of its own for the field's response): 4.6 min on 16 vCPUs (Intel Xeon).", "pydefect, finite-size charge corrections, 10 runs: 2 to 3 s each on 4 vCPUs (AMD EPYC), summing to 27 s.", "Its runs, timed or not, include those on the perfect crystal, and the semilocal search for the defect's structures."]}}